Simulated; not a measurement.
{"formula": "ZnBeTe2", "space_group": "Cm", "property": "spontaneous polarisation and its reversal", "method": {"name": "r²SCAN+rVV10, with a search for a non-polar structure from which the Berry phase could be followed, at 0 K", "program": "The DFT code, with our own scripts for that search", "known_error": "The error of these figures isn't known, since our tests against measurement counted no such run."}, "notes": ["Of five far references that were found, DFT was given only the two that a learned potential, PET-OMat, chose after relaxing each itself. No value here is the potential's.", "References were sought only in the crystal's primitive cell. An antipolar order that needs a larger cell wasn't tried, and could lie far lower, even below the crystal.", "The search can miss a real ferroelectric, as in our tests it did NaNO₂, which reverses by turning its groups.", "The values leave out spin–orbit coupling.", "The remaining notes are on the crystal's structure and ground state.", "The gap in r²SCAN+rVV10 is typically 20 to 30% too narrow, by our tests.", "With spin–orbit coupling a gap in r²SCAN+rVV10 is usually too narrow, so it needn't be nearer the real one than the gap without."], "caution": "Some of these results are doubtful; see the notes after them.", "values": {"spontaneous_polarisation_μC_per_cm2": null, "switching_barrier_upper_bound_meV_per_atom": null, "polar_well_depth_upper_bound_meV_per_atom": null, "ideal_switching_field_upper_bound_MV_per_cm": null}, "structure": {"cell": {"a": 13.708, "b": 4.135, "c": 7.194, "beta": 99.76}, "sites": [["Zn", "2a", 0, 0, 0], ["Zn", "2a", 0.2452, 0, 0.7389], ["Be", "2a", 0.4945, 0, 0.4875], ["Be", "2a", 0.7491, 0, 0.249], ["Te", "2a", 0.1941, 0, 0.074], ["Te", "2a", 0.439, 0, 0.7916], ["Te", "2a", 0.6757, 0, 0.5368], ["Te", "2a", 0.9306, 0, 0.3193]], "relaxed_in": "r²SCAN+rVV10", "starting_structure": "a calculated one from the Alexandria database"}, "ground_state": {"method": "r²SCAN+rVV10", "program": "dft", "energy_above_hull_meV_per_atom": 12, "magnetic_order": "none"}, "notes_on_the_results": {"notes": ["This run failed a check, so its figures are only in these notes, as calculated, and aren't given as values. The non-polar structure that was found is so distant that, without a firm path to it, it says little of the polar well.", "No polarisation or barrier is given. The reference is a non-polar structure halfway to the reversed crystal, but it has no gap, or one under 0.15 eV, in r²SCAN+rVV10 (whose gaps are usually too narrow). Each atom is taken straight to a nearby place of its kind in the reversed copy, so routes on which a group turns far, and most on which layers slide, aren't tried.", "Relaxed with its symmetry held, the reference has space group P-1, and came out 412 meV per atom above the crystal.", "With its own axes and origin, it has a = 4.023 Å, b = 6.717 Å, c = 6.951 Å, alpha = 71.06°, beta = 88.99° and gamma = 87.27°, with Zn at 1a (0, 0, 0), Zn at 1e (0.5, 0.5, 0), Be at 1f (0.5, 0, 0.5), Be at 1g (0, 0.5, 0.5), Te at 2i (0.0573, 0.2506, 0.2326) and Te at 2i (0.4315, 0.2481, 0.7004).", "The reference lies so high that it says little of how firmly the crystal is polar, and no depth is given for the polar well.", "The search found only far references, which take a large shear, or a shift of over 1.2 Å for some atom or 0.56 Å as a root mean square. A real crystal may well not switch by so long a route."]}, "run_times": {"this_property": ["The learned potential PET-OMat, screening of polarisation-switching paths (8 atoms, 5 paths): 26 s on 4 vCPUs (AMD EPYC).", "r²SCAN+rVV10 relaxation, 6 runs (8 atoms): from 7 s (60 k-points, 4 steps) to 18 s (60 k-points, 16 steps) on 16 vCPUs (AMD EPYC), summing to 80 s.", "r²SCAN+rVV10 single point, 2 runs (8 atoms): 8 s (240 k-points) and 15 s (490 k-points) on 16 vCPUs (AMD EPYC).", "Together these used 29 vCPU-minutes."]}}